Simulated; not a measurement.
{"formula": "NbO2", "space_group": "I4_1/a", "property": "relaxed structure and ground state", "method": {"name": "RPBE", "program": "dft", "in_general": "The crystal is relaxed with density functional theory in a plane-wave PAW code, using RPBE, a GGA functional, with spin. DFT starts from a learned potential's guess (PET-MAD or PET-OMat) where that lies near the starting structure, and from the starting structure too where the guess goes far. A few collinear magnetic orders are tried wherever a moment survives, and the relaxation keeps the starting symmetry unless such an order lowers it. All this is at 0 K, for perfectly ordered crystals, without zero-point energy, spin–orbit coupling, a Hubbard U or long-range dispersion forces."}, "values": {"volume_Å3_per_atom": 12.22, "density_g_per_cm3": 5.66, "formation_energy_eV_per_atom": -2.359, "band_gap_eV": 0.51, "least_direct_gap_eV": 0.64, "magnetic_order": "none"}, "structure": {"origin_choice": 2, "cell": {"a": 13.896, "c": 6.076}, "sites": [["Nb", "16f", 0.1135, 0.1244, 0.4737], ["Nb", "16f", 0.125, 0.3846, 0.2181], ["O", "16f", 0.0135, 0.3741, -0.012], ["O", "16f", 0.0251, 0.3758, 0.5036], ["O", "16f", 0.1249, 0.0225, 0.7487], ["O", "16f", 0.1251, 0.0139, 0.2583]], "relaxed_in": "RPBE", "starting_structure": "a measured one from the Crystallography Open Database", "before_relaxation": {"space_group": "I4_1/a", "origin_choice": 2, "cell": {"a": 13.7, "c": 5.987}, "sites": [["Nb", "16f", 0.118, 0.125, 0.483], ["Nb", "16f", 0.125, 0.383, 0.234], ["O", "16f", 0.014, 0.37, 0.001], ["O", "16f", 0.029, 0.375, 0.501], ["O", "16f", 0.124, 0.03, 0.743], ["O", "16f", 0.132, 0.016, 0.253]]}}, "measured": ["Measured at an unlisted temperature: a = 13.700 Å and c = 5.987 Å (Arkiv foer Kemi 19, 435, 1962; COD 1538349). The relaxed volume is 4.4% larger. In the measured cell, the relaxed fractional coordinates put every atom within 0.11 Å of its measured place."], "notes_on_the_results": {"notes": ["Relaxed NbO₂: space group I4_1/a, 48 atoms in the primitive cell, 12.22 Å³ per atom, 5.66 g/cm³", "Neighbours: Nb1 has 6 O at 1.93 to 2.20 Å and 1 Nb at 2.70 Å [NbO₆ octahedron, uneven bonds, angles 80 to 100°]. Nb2 has 6 O at 1.93 to 2.24 Å and 1 Nb at 2.70 Å [NbO₆ octahedron, uneven bonds, angles 78 to 98°]. O1 has 3 Nb (1 at 2.03, 1 at 2.07 and 1 at 2.09 Å). O2 has 3 Nb (1 at 1.93, 1 at 2.17 and 1 at 2.23 Å). O3 has 3 Nb (1 at 1.93, 1 at 2.20 and 1 at 2.24 Å). O4 has 3 Nb (1 at 2.02, 1 at 2.07 and 1 at 2.10 Å).", "Formation energy: −2.359 eV per atom, from bcc Nb (space group Im-3m) and O₂ molecules.", "Magnetism: no moments. No lower state came from starting with parallel or opposed spins.", "Band gap (RPBE): 0.51 eV, indirect, from a point near k = (0, 0, 0.51) to Γ. The least direct gap is 0.64 eV, at a point near k = (0, 0, 0.11). Here k is in the reciprocal axes of the conventional cell."]}, "run_times": {"this_calculation": ["The learned potential PET-MAD, first guess at the structure, which DFT may not use (48 atoms): 16 s on 4 vCPUs (Intel Xeon).", "RPBE single point, 2 runs (48 atoms, 24 k-points): 10 s (light settings) and 50 s (spin-polarised) on 4 vCPUs (AMD EPYC).", "RPBE single point, 3 runs (48 atoms): from 10 s (96 k-points) to 1.7 min (24 k-points, spin-polarised, light settings) on 16 vCPUs, summing to 2.1 min.", "RPBE relaxation (48 atoms, 45 k-points, 10 steps): 2.5 min on 16 vCPUs (Intel Xeon).", "RPBE single point with band energies, 2 runs (48 atoms, 45 k-points): 14 s (bands at 23 k-points) and 41 s (bands at 35 k-points) on 16 vCPUs.", "Together these used 93 vCPU-minutes."]}}